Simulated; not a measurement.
{"material": "amorphous Ta₅₉Sc₂₃Ti₁₃La₅ oxide", "nominal_atomic_percent": {"La": 1.58, "O": 68.3, "Sc": 7.29, "Ta": 18.7, "Ti": 4.12}, "how_its_cells_were_made": "The learned potential PET-MAD-S 1.6 cooled 6 melts of about 100 atoms (starting temperature 3900 to 4400 K) at 87 to 96 K/ps, with its pressure corrected to DFT's, to 45% of their starting temperature, and then to 300 K in a few ps. VASP, in r²SCAN+rVV10 without spin, then relaxed each glass's atoms and volume at 0 K. Springs kept the hot anions from pairing. So fast a quench leaves more disorder than a real glass has, and the composition may really crystallise or unmix.", "cell": "Number 3 of 6. One cell's values scatter about the glass's.", "atoms_in_the_cell": {"La": 2, "O": 69, "Sc": 7, "Ta": 19, "Ti": 4}, "structure": {"method": "A learned potential's quench, last relaxed in r²SCAN+rVV10 by our DFT code.", "cubic_cell_side_angstrom": 11.05, "positions_angstrom": {"La": [[4.86, 1.49, 10.93], [3.42, 0.11, 6.68]], "O": [[0.08, 10.6, 4.35], [7.67, 9.59, 8.05], [2.14, 8.69, 10.56], [4.41, 5.31, 6.57], [4.07, 3.76, 1.44], [8.04, 2.03, 9.81], [4.34, 8.38, 1.64], [9.04, 3.53, 2.4], [1.4, 6.56, 7.49], [0.16, 0.84, 1.95], [2.39, 1.89, 2.12], [3.78, 9.57, 8.54], [2.22, 10.01, 2.96], [5.33, 3.96, 3.87], [7.17, 5.61, 8.7], [1.42, 7.64, 2.1], [10.55, 6.46, 9.01], [5.49, 10.32, 6.59], [0.64, 2.47, 4.18], [4.33, 6.15, 2.8], [7.73, 1.74, 7.27], [2.78, 7.04, 4.8], [4.83, 5.95, 0.0], [9.81, 11.0, 8.3], [7.15, 2.2, 4.18], [10.54, 8.16, 4.83], [6.97, 8.04, 1.42], [5.68, 3.14, 9.15], [7.95, 4.33, 10.55], [0.96, 1.02, 6.58], [10.66, 9.02, 10.23], [8.01, 10.97, 3.86], [0.7, 4.27, 2.11], [6.83, 2.78, 1.52], [5.72, 7.56, 7.52], [4.98, 1.39, 2.7], [8.21, 8.05, 4.03], [6.09, 0.16, 9.15], [8.31, 6.65, 6.4], [8.3, 7.69, 9.89], [9.29, 10.68, 5.86], [10.62, 5.34, 5.59], [1.3, 10.07, 8.28], [10.4, 3.07, 11.01], [9.9, 5.99, 0.45], [3.53, 4.76, 9.0], [10.48, 8.65, 7.54], [9.81, 9.5, 2.15], [9.34, 4.41, 8.31], [10.34, 6.13, 3.17], [6.23, 10.81, 0.94], [2.9, 4.11, 4.43], [9.53, 2.54, 5.26], [2.92, 1.39, 4.53], [2.57, 2.98, 10.67], [1.06, 3.79, 7.4], [3.33, 0.96, 9.13], [5.76, 8.71, 10.11], [0.81, 0.51, 10.58], [5.89, 6.43, 4.93], [3.27, 10.73, 0.5], [3.65, 2.6, 6.88], [8.47, 10.32, 10.38], [6.82, 5.46, 2.03], [1.71, 9.55, 5.91], [8.3, 4.96, 4.33], [1.78, 5.77, 0.14], [6.53, 4.09, 6.93], [8.73, 1.01, 1.19]], "Sc": [[1.01, 7.98, 8.83], [1.46, 8.44, 4.29], [1.85, 2.82, 5.84], [6.95, 0.88, 2.42], [1.03, 2.29, 0.64], [10.38, 4.04, 3.84], [10.19, 10.65, 0.53]], "Ta": [[3.85, 2.77, 3.08], [6.52, 6.11, 6.68], [0.1, 10.43, 6.64], [3.27, 4.72, 10.85], [8.71, 2.8, 0.61], [5.61, 9.34, 8.19], [5.53, 6.76, 1.5], [2.7, 9.04, 1.34], [7.14, 4.01, 3.17], [7.95, 0.39, 8.73], [2.29, 10.66, 9.8], [7.48, 3.64, 8.61], [4.04, 5.71, 4.65], [9.36, 9.56, 3.92], [0.04, 5.28, 7.4], [0.34, 6.01, 1.59], [1.28, 0.83, 3.44], [8.9, 5.94, 9.82], [8.28, 1.32, 5.42]], "Ti": [[6.96, 9.32, 0.16], [4.52, 3.87, 7.74], [9.38, 9.02, 8.97], [9.22, 6.69, 4.74]]}}, "density": {"method": "The volume that VASP's r²SCAN+rVV10 gave after the learned potential's quench.", "known_error": "It was 4% from the measured density (root mean square) in 45 oxide glasses and dense films.", "g_per_cm3": 6.56}, "thermal_conductivity": {"method": "Calculated by the harmonic theory of Allen and Feldman, in r²SCAN+rVV10 without spin, by our plane-wave PAW DFT code. That relaxed the cell's atoms again at its volume, to 0.003 eV/Å, and found its force constants by perturbation theory, at 500 eV and Γ. They were interpolated to 4×4×4 wavevectors, with the long-ranged forces of the Born charges. A mode's diffusivity sums its couplings to the others by the heat flux, and we gave that sum's delta function a Gaussian's standard deviation of 1.1 meV, which is four spacings of the lower half of the modes. The modes have Bose–Einstein statistics, and the structure is frozen at every temperature. Anharmonicity, the long free paths of sound waves, any electrons' heat and a film's interfaces are left out.", "known_error": "It usually reads low, and it failed its check on films. For about 55 bulk oxide glasses at room temperature, it gave a median 0.8 of the measured value, and 0.65 to 1.1 for eight in ten. About a quarter of those were measured as diffusivities, which we multiplied by our own heat capacities. For 19 oxide and nitride films the median was 0.8 too, but that range was 0.5 to 1.6, and it predicted the changes between one laboratory's films no better than assuming none. In–Zn and In–Ga–Zn oxides read 0.45 to 0.75, and no oxide of Hf or Zr could be checked. Other temperatures are nearly unchecked, and the cold values can be much lower still, as Si₃N₄'s was at 100 K.", "at_300_k_w_per_m_k": 0.699, "along_x_y_and_z_at_300_k_w_per_m_k": [0.661, 0.74, 0.696], "by_temperature_w_per_m_k": {"100 K": 0.338, "150 K": 0.473, "200 K": 0.574, "250 K": 0.646, "300 K": 0.699, "400 K": 0.766, "500 K": 0.805, "600 K": 0.828}}, "dielectric_response": {"method": "Perturbation theory in r²SCAN+rVV10 by our DFT code, on a shifted 2×2×2 mesh, with the ions' part from the harmonic modes at Γ. One soft mode can dominate that part in a cell.", "known_error": "These weren't themselves checked against measurements. In 356 oxide cells both constants were a median 2% above those of a method in VASP, whose static constant erred by about 25% against measured oxides. That one was 1.6 to 1.8 times too high for five of nine films with much La or Zr, and only 0.4 to 0.6 of the four highest measured constants, those of Nb₂O₅, SrTa₂O₆, LaLuO₃ and a bismuth borate.", "electronic_dielectric_constant": 4.31, "static_dielectric_constant": 18.1, "mean_born_charges_e": {"La": 4.37, "O": -2.44, "Sc": 4.09, "Ta": 5.88, "Ti": 4.78}}, "run_times": ["r²SCAN+rVV10 relaxation, perturbation theory with a field and Allen–Feldman sums in our DFT code (101 atoms): 617 s on 16 vCPUs (AMD EPYC)."]}